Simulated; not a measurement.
{"formula": "InS", "space_group": "I4/mmm", "property": "quasiparticle band gap", "method": {"name": "G₀W₀ from r²SCAN, without phonons or spin–orbit coupling, but for the values that name the coupling", "program": "dft", "known_error": "In our tests on 16 semiconductors with heavy atoms, none an oxide, G₀W₀ from r²SCAN missed the measured band gap by 0.2 eV on average without spin–orbit coupling, and by 0.13 with it."}, "notes": ["For the gap with spin–orbit coupling, each band edge is moved as the coupling moves it in r²SCAN.", "The DFT code gives the quasiparticle levels, and our own scripts extrapolate them in plane waves and k-points and interpolate them onto a denser mesh of k-points.", "Coordinates of k are in the reciprocal axes of the conventional cell."], "caution": "The crystal's structure or ground state is in some doubt; see the notes after the results.", "values": {"band_gap_eV": 0.71, "gap_type": "indirect", "valence_top_at": "near k = (0.37, 0, 0)", "conduction_bottom_at": "zone-boundary point k = (0.5, 0.5, 0.5)", "least_direct_gap_eV": 1.66, "least_direct_gap_at": "zone-boundary point k = (0, 0, 1)", "numerical_error_eV": 0.06, "quasiparticle_weight_at_valence_top": 0.78, "quasiparticle_weight_at_conduction_bottom": 0.78, "gap_between_the_same_states_in_r²SCAN_eV": 0.3, "gap_between_the_same_states_with_bare_exchange_eV": 4.7, "band_gap_with_spin_orbit_eV": 0.71, "least_direct_gap_with_spin_orbit_eV": 1.66}, "measured": ["Measured on InS (orthorhombic, Pnnm): band gap 1.9 eV.", "Measured on InS (orthorhombic, Pnnm): band gap 2.07 eV (4.2 K).", "Measured on InS (β, orthorhombic): smallest direct gap 2.58 eV.", "Measured on InS (orthorhombic, Pnnm): smallest direct gap 2.58 eV (single crystal, 10 K, optical absorption)."], "structure": {"cell": {"a": 3.981, "c": 11.272}, "sites": [["In", "4e", 0, 0, 0.124], ["S", "4e", 0, 0, 0.3481]], "relaxed_in": "r²SCAN", "starting_structure": "a calculated one from the Materials Cloud three-dimensional crystals database, as copied in the data set Massive Atomic Diversity"}, "ground_state": {"method": "r²SCAN", "program": "dft", "energy_above_hull_meV_per_atom": 44, "band_gap_eV": 0.3, "magnetic_order": "none"}, "notes_on_the_results": {"notes": ["On 256 k-points, with the screening and the empty bands cut off at 100 eV, G₀W₀'s gap is an unconverged 0.69 eV. Extrapolating the mesh, from 128 and 256 points, changes that by −0.03 eV. Extrapolating the basis, by runs with harder PAW files and cutoffs of up to 400 eV on a coarser mesh, and by a remainder that is fitted to higher cutoffs in small cells, changes it by +0.05 eV. An edge lies between the mesh's points, where the correction is interpolated. The numerical error is about ±0.06 eV, mostly from the basis.", "Spin–orbit coupling changes r²SCAN's gap by under 0.02 eV.", "The remaining notes are on the crystal's structure and ground state.", "The crystal lies 44 meV per atom above another structure of this formula, one built by analogy with a form of InSe, in space group P6_3/mmc.", "Another structure of this formula, a measured one (COD 1540925) in space group Pnnm, lies 39 meV per atom below the crystal."]}, "run_times": {"this_property": ["G₀W₀@r²SCAN quasiparticle energies with their ground state, 4 runs (4 atoms): from 12 s (16 k-points, 222 bands, 100 eV screening cutoff) to 64 s (16 k-points, 877 bands, 260 eV screening cutoff) on 4 vCPUs (Intel Xeon), summing to 2.3 min.", "G₀W₀@r²SCAN quasiparticle energies with their ground state, 2 runs (4 atoms): 19 s (256 k-points, 222 bands, 100 eV screening cutoff) and 28 s (16 k-points, 1,650 bands, 400 eV screening cutoff) on 16 vCPUs.", "r²SCAN single point with band energies, 2 runs (4 atoms, 243 k-points): 4 s (bands at 33 k-points) and 4 s (bands at 2 k-points) on 4 vCPUs (AMD EPYC).", "r²SCAN+SOC single point with band energies (4 atoms, 200 k-points, with a search for the band edges over many further k-points): 9 s on 16 vCPUs (AMD EPYC).", "Together these used 25 vCPU-minutes."]}}